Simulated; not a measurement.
{"material": "amorphous SiO₂/largely crystalline HfO₂ with an oxide layer of 75% Ti and 25% Nb", "family": "dipole layers between amorphous silica and largely crystalline hafnia", "design": {"dopant": "Ti", "codopant": "Nb", "share": 25}, "added_cations_1e14_per_cm2": {"Nb": 1.81, "Ti": 5.44}, "method": "Learned potentials made this structure. NEP89 quenched the two films, and PET-MAD relaxed them, and then, with every mass set to 25 u, melted the middle of the stack at 5000 K, held it at 3200 K for 4.5 ps, cooled it to 1400 K in 9 ps and then to 100 K, and relaxed it. r²SCAN at 500 eV (PAW, Γ point, dipole correction) then relaxed it for up to 12 steps, towards 0.12 eV/Å. Atoms tagged 0 stayed where the potentials put them, and those tagged 2 moved as one body. The undoped stacks' and crystalline oxides' values were calculated beforehand in the DFT code, with the same PAW files. A threshold shift is the vacuum step of a blank, which is the same stack with a layer of HfO₂, less this stack's.", "check_against_measurements": "This method missed its check: for six elements, differences between mean shifts were 0.32 V off, where 0.25 was allowed and predicting no change gives 0.44. That supports a large change's direction, and not its size. The other quantities are unchecked. No measured shift was compared for Nb. Measured with Ti alone, in other stacks: about +0.25 V for 1 nm of its oxide (Maeng et al., Applied Physics Letters 96, 082905, 2010).", "limits": "There is no silicon channel, gate metal or fixed charge, and the layer was put at the interface by hand. The potentials have no explicit long-range electrostatics. PET-MAD's energies favour large dipoles more than r²SCAN's do, so it probably exaggerates differences between layers. The slab's free faces can set its gap. The melt's height is fixed by an assumed volume for each oxide, which the added thickness mostly repeats.", "note": "This is one small glass. Its step scatters from glass to glass by 0.6 to 1.2 V, depending on the layer, so only the mean of many is a prediction. A state's shares are as the DFT code divides it among the atoms, and another division would give other shares.", "zero_of_the_shifts": "The blank only adds HfO₂ to HfO₂, which should shift nothing, yet its vacuum step lies 0.26 ± 0.05 V from that of the stack with no layer, for an unknown cause. So the zero of these shifts is unsure by about that much, and those from the blank were mostly more negative than the measured ones. This layer's mean shift is negative from the blank and positive from the stack with no layer, so the calculation doesn't show which way it moves a threshold.", "threshold_shift_of_all_cells_V": {"mean": -0.107, "standard_error": 0.066, "cells": 125, "mean_from_the_stack_with_no_layer": 0.155}, "r2SCAN": {"vacuum_step_hafnia_less_silica_eV": -1.246, "slab_gap_eV": 3.19, "highest_filled_state_shares": {"O": 0.96, "Si": 0.0, "Hf": 0.04, "Ti": 0.0, "Nb": 0.0}, "lowest_empty_state_shares": {"O": 0.2, "Si": 0.01, "Hf": 0.0, "Ti": 0.77, "Nb": 0.02}, "threshold_shift_V": -0.595, "largest_force_left_eV_per_angstrom": 0.108, "dopants": {"Nb": {"effective_coordination_number": 4.2, "oxygen_bond_angstrom": 1.899, "share_of_its_oxygens_on_Si": 0.33, "share_of_its_oxygens_on_Hf": 0.33}, "Ti": {"effective_coordination_number": 4.12, "oxygen_bond_angstrom": 1.841, "share_of_its_oxygens_on_Si": 0.43, "share_of_its_oxygens_on_Hf": 0.29}}, "Si_O_Si_bridges": 41, "oxygens_on_one_Si": 14, "O_O_bonds": 0}, "structure_from_the_learned_potentials": {"cell_angstrom": [10.5, 10.5, 29.0], "elements": "O Si O Si O O Si Si O Si O Si O O O O Si O O O O Si Si O O O Si O O O O O Si O O O O Si O O O O Si O O Si Si Si O O O Si O O Si O O O O O O Si Si O O O O O Si Si Si Si O Hf O O Hf O O O Hf Hf O O O Hf O Hf O Hf O O Hf O O O O Hf O O O O O Hf Hf O O Hf Hf O O Hf Hf O Hf O O Hf O O O O O O O O Hf O Hf O Hf O O O O O O Hf O O O Hf Hf Hf Ti O O O O O O O O O O O Nb O Nb Ti O Ti O O O O Ti Ti Ti", "tags": "0011100001111100010101111001100101010111011010111111001101100000000000111122222221121211112122221211111121212222222221211112222111221212111121111111111111111111111111111", "positions_angstrom": [[10.264, 2.8, 5.344], [2.263, 7.018, 6.889], [4.477, 8.672, 12.796], [8.178, 3.343, 15.238], [3.468, 7.022, 11.075], [3.798, 2.827, 8.134], [10.419, 5.594, 7.384], [8.931, 3.667, 5.853], [3.517, 6.931, 5.886], [4.812, 7.801, 11.466], [4.465, 0.459, 10.344], [3.617, 3.49, 9.581], [7.545, 4.991, 12.28], [3.148, 1.601, 12.258], [2.628, 7.058, 8.469], [5.298, 7.05, 7.71], [6.586, 6.3, 8.302], [6.915, 9.787, 13.273], [7.691, 7.498, 8.367], [8.698, 6.73, 10.6], [1.378, 5.684, 6.706], [5.016, 0.94, 16.743], [7.132, 0.458, 12.188], [8.902, 2.377, 9.676], [0.168, 0.721, 10.618], [4.754, 1.205, 6.192], [3.985, 2.627, 6.529], [7.006, 10.437, 10.62], [8.281, 1.729, 15.085], [5.816, 10.239, 8.163], [1.142, 0.468, 5.974], [5.308, 8.536, 10.129], [9.658, 3.0, 8.414], [3.638, 2.376, 14.753], [2.437, 2.69, 5.981], [2.189, 3.204, 10.311], [10.167, 6.987, 8.161], [7.314, 6.022, 11.078], [3.762, 5.069, 9.4], [5.859, 1.488, 12.41], [7.506, 3.908, 5.067], [1.205, 8.936, 11.159], [5.685, 10.067, 9.762], [3.308, 9.922, 7.284], [1.588, 4.458, 12.848], [5.055, 7.336, 6.122], [0.46, 9.768, 9.939], [9.064, 7.561, 9.222], [6.521, 5.586, 9.747], [8.544, 1.312, 12.132], [9.529, 9.018, 9.67], [1.256, 4.132, 11.282], [1.452, 8.335, 6.381], [1.031, 9.946, 8.381], [2.749, 6.237, 9.856], [4.744, 3.006, 10.626], [5.306, 8.948, 5.899], [1.385, 5.597, 10.508], [6.122, 6.886, 11.906], [5.923, 6.235, 5.257], [10.247, 4.506, 8.566], [1.723, 9.815, 6.959], [6.281, 4.722, 5.828], [6.855, 5.044, 7.317], [4.933, 3.802, 5.9], [8.547, 2.899, 7.236], [9.44, 5.187, 6.163], [0.447, 2.175, 7.829], [0.943, 2.064, 6.26], [4.836, 10.209, 6.857], [4.554, 1.637, 11.462], [9.616, 1.873, 11.045], [6.05, 5.255, 18.331], [0.77, 4.572, 18.183], [0.653, 6.464, 23.87], [0.648, 8.906, 23.931], [9.402, 2.518, 23.509], [2.399, 6.513, 21.911], [4.148, 6.463, 23.868], [2.4, 1.266, 21.927], [2.399, 7.759, 23.5], [4.002, 4.331, 18.346], [7.53, 2.687, 19.756], [9.399, 9.238, 22.118], [6.741, 4.03, 14.795], [5.902, 2.518, 23.509], [4.396, 0.064, 20.259], [5.876, 1.486, 19.9], [9.378, 8.413, 18.171], [2.418, 6.968, 19.853], [5.896, 6.517, 21.91], [0.142, 10.299, 16.508], [0.652, 5.101, 22.393], [2.4, 3.984, 22.112], [7.651, 8.906, 23.933], [0.65, 3.663, 23.928], [7.643, 0.082, 20.223], [9.4, 7.762, 23.502], [5.991, 0.391, 18.057], [4.714, 2.867, 19.411], [2.453, 6.011, 18.05], [7.719, 5.449, 20.318], [5.892, 8.262, 18.202], [9.423, 6.897, 19.833], [4.15, 10.352, 22.409], [4.233, 7.886, 20.086], [9.403, 6.514, 21.914], [2.523, 6.663, 15.831], [7.651, 10.354, 22.412], [5.902, 3.988, 22.114], [7.651, 1.221, 23.886], [2.4, 2.516, 23.509], [0.65, 10.353, 22.41], [9.404, 3.984, 22.11], [7.653, 5.1, 22.391], [0.653, 1.219, 23.886], [4.148, 8.904, 23.93], [9.308, 1.55, 19.813], [4.151, 1.218, 23.885], [8.696, 0.716, 18.022], [6.426, 7.263, 14.534], [9.336, 4.051, 14.352], [0.907, 7.706, 16.51], [5.901, 9.242, 22.122], [7.654, 3.663, 23.924], [5.901, 1.27, 21.927], [5.899, 7.76, 23.5], [9.963, 3.194, 18.963], [7.583, 9.37, 18.492], [0.352, 0.226, 19.839], [4.15, 5.1, 22.392], [2.399, 9.239, 22.118], [9.377, 5.68, 18.262], [9.401, 1.265, 21.928], [2.472, 8.666, 18.456], [7.648, 6.466, 23.864], [4.054, 5.405, 20.136], [0.653, 9.422, 18.365], [0.769, 5.441, 20.114], [3.958, 4.949, 16.236], [4.149, 3.661, 23.925], [7.88, 4.306, 18.578], [4.275, 9.446, 18.657], [5.917, 6.723, 19.775], [6.421, 5.588, 13.664], [8.306, 3.613, 16.801], [10.194, 8.65, 13.941], [8.106, 9.406, 16.19], [0.906, 2.215, 14.364], [2.275, 3.38, 18.248], [3.621, 0.37, 17.304], [2.125, 10.04, 13.872], [0.621, 8.007, 19.977], [10.395, 3.243, 11.487], [1.963, 7.162, 13.962], [5.301, 2.542, 16.661], [9.692, 8.112, 15.706], [4.783, 4.98, 13.691], [5.446, 8.841, 14.46], [0.634, 4.01, 14.362], [4.058, 8.033, 15.538], [8.999, 0.504, 16.251], [7.64, 7.928, 19.957], [8.893, 6.608, 15.512], [1.154, 4.879, 15.92], [5.447, 0.017, 15.47], [4.76, 3.712, 15.178], [2.424, 1.34, 13.879], [1.328, 8.621, 13.073]]}, "structure_after_r2SCAN": {"cell_angstrom": [10.5, 10.5, 29.0], "elements": "O Si O Si O O Si Si O Si O Si O O O O Si O O O O Si Si O O O Si O O O O O Si O O O O Si O O O O Si O O Si Si Si O O O Si O O Si O O O O O O Si Si O O O O O Si Si Si Si O Hf O O Hf O O O Hf Hf O O O Hf O Hf O Hf O O Hf O O O O Hf O O O O O Hf Hf O O Hf Hf O O Hf Hf O Hf O O Hf O O O O O O O O Hf O Hf O Hf O O O O O O Hf O O O Hf Hf Hf Ti O O O O O O O O O O O Nb O Nb Ti O Ti O O O O Ti Ti Ti", "tags": "0011100001111100010101111001100101010111011010111111001101100000000000111122222221121211112122221211111121212222222221211112222111221212111121111111111111111111111111111", "positions_angstrom": [[10.264, 2.8, 5.344], [2.263, 7.018, 6.889], [4.779, 8.691, 12.773], [8.657, 3.448, 15.071], [3.655, 7.074, 11.032], [3.798, 2.827, 8.134], [10.419, 5.594, 7.384], [8.931, 3.667, 5.853], [3.517, 6.931, 5.886], [5.029, 7.797, 11.448], [4.578, 0.424, 10.42], [3.753, 3.514, 9.566], [7.769, 4.93, 12.158], [3.351, 1.734, 12.3], [2.628, 7.058, 8.469], [5.298, 7.05, 7.71], [6.586, 6.3, 8.302], [7.235, 9.785, 13.079], [7.691, 7.498, 8.367], [8.807, 6.72, 10.545], [1.378, 5.684, 6.706], [5.64, 1.058, 16.554], [7.335, 0.532, 12.073], [8.974, 2.41, 9.719], [0.29, 0.738, 10.604], [4.754, 1.205, 6.192], [3.985, 2.627, 6.529], [7.152, 10.572, 10.504], [8.787, 1.847, 14.892], [5.816, 10.239, 8.163], [1.142, 0.468, 5.974], [5.552, 8.544, 10.131], [9.658, 3.0, 8.414], [4.015, 2.388, 14.76], [2.437, 2.69, 5.981], [2.343, 3.206, 10.298], [10.167, 6.987, 8.161], [7.457, 5.978, 11.0], [3.891, 5.097, 9.39], [6.042, 1.51, 12.388], [7.506, 3.908, 5.067], [1.393, 8.955, 11.08], [5.801, 10.093, 9.758], [3.308, 9.922, 7.284], [1.935, 4.436, 12.792], [5.055, 7.336, 6.122], [0.534, 9.769, 9.941], [9.087, 7.599, 9.195], [6.582, 5.552, 9.728], [8.721, 1.381, 12.12], [9.586, 9.029, 9.706], [1.443, 4.143, 11.265], [1.452, 8.335, 6.381], [1.031, 9.946, 8.381], [2.877, 6.267, 9.851], [4.92, 2.997, 10.552], [5.306, 8.948, 5.899], [1.53, 5.617, 10.521], [6.327, 6.86, 11.865], [5.923, 6.235, 5.257], [10.247, 4.506, 8.566], [1.723, 9.815, 6.959], [6.281, 4.722, 5.828], [6.855, 5.044, 7.317], [4.933, 3.802, 5.9], [8.547, 2.899, 7.236], [9.44, 5.187, 6.163], [0.447, 2.175, 7.829], [0.943, 2.064, 6.26], [4.836, 10.209, 6.857], [4.721, 1.67, 11.455], [9.787, 1.922, 11.033], [6.793, 5.471, 18.105], [1.51, 4.723, 18.036], [1.438, 6.715, 23.639], [1.433, 9.157, 23.7], [10.187, 2.769, 23.277], [3.184, 6.764, 21.68], [4.933, 6.714, 23.637], [3.185, 1.517, 21.696], [3.184, 8.01, 23.269], [4.736, 4.524, 18.171], [8.3, 2.894, 19.542], [10.184, 9.489, 21.887], [7.197, 4.108, 14.674], [6.687, 2.769, 23.278], [5.171, 0.284, 20.051], [6.649, 1.694, 19.67], [10.094, 8.601, 17.927], [3.158, 7.185, 19.638], [6.681, 6.768, 21.679], [0.863, 10.475, 16.267], [1.437, 5.352, 22.162], [3.185, 4.235, 21.88], [8.436, 9.157, 23.702], [1.435, 3.914, 23.696], [8.413, 0.302, 19.986], [10.184, 8.013, 23.27], [6.684, 0.569, 17.832], [5.513, 3.099, 19.228], [3.167, 6.189, 17.856], [8.476, 5.682, 20.091], [6.633, 8.452, 17.983], [10.165, 7.105, 19.607], [4.935, 10.604, 22.178], [4.988, 8.096, 19.892], [10.188, 6.765, 21.683], [3.097, 6.771, 15.699], [8.436, 10.605, 22.18], [6.686, 4.24, 21.883], [8.436, 1.472, 23.655], [3.185, 2.767, 23.278], [1.435, 10.604, 22.179], [10.189, 4.235, 21.878], [8.438, 5.351, 22.159], [1.438, 1.47, 23.655], [4.933, 9.155, 23.698], [10.06, 1.725, 19.575], [4.936, 1.469, 23.654], [9.413, 0.926, 17.765], [6.898, 7.312, 14.43], [9.785, 4.215, 14.187], [1.538, 7.853, 16.413], [6.686, 9.493, 21.89], [8.438, 3.914, 23.693], [6.686, 1.521, 21.696], [6.684, 8.011, 23.269], [10.696, 3.364, 18.721], [8.311, 9.581, 18.263], [1.104, 0.423, 19.548], [4.935, 5.351, 22.161], [3.184, 9.49, 21.887], [10.128, 5.858, 18.058], [10.186, 1.516, 21.697], [3.226, 8.827, 18.252], [8.433, 6.717, 23.633], [4.818, 5.633, 19.92], [1.42, 9.594, 18.093], [1.518, 5.658, 19.933], [4.548, 5.041, 16.067], [4.934, 3.912, 23.694], [8.608, 4.511, 18.375], [5.015, 9.625, 18.485], [6.673, 6.939, 19.543], [6.785, 5.627, 13.582], [8.891, 3.723, 16.616], [10.65, 8.742, 13.856], [8.774, 9.594, 16.018], [1.225, 2.274, 14.483], [3.033, 3.552, 18.127], [4.257, 0.53, 17.167], [2.54, 10.082, 13.788], [1.355, 8.217, 19.723], [10.587, 3.269, 11.481], [2.435, 7.216, 13.849], [5.921, 2.651, 16.446], [10.267, 8.198, 15.662], [5.164, 4.962, 13.547], [5.922, 8.896, 14.333], [1.066, 4.09, 14.352], [4.565, 8.146, 15.489], [9.716, 0.684, 16.002], [8.394, 8.154, 19.732], [9.431, 6.72, 15.475], [1.701, 4.984, 15.848], [6.012, 0.084, 15.304], [5.201, 3.724, 15.024], [2.732, 1.381, 13.948], [1.737, 8.66, 12.978]]}, "run_times": ["melt and quench of 2 cells with the learned potential PET-MAD, 64 runs (169 atoms): 2,472 to 5,498 s each on 4 vCPUs (AMD EPYC, Intel Xeon).", "r²SCAN relaxation, 127 runs (169 atoms): 113 to 826 s each on 16 vCPUs (AMD EPYC, Intel Xeon).", "HSE06 single point, 4 runs (169 atoms): 507 to 950 s each on 16 vCPUs (AMD EPYC, Intel Xeon)."]}